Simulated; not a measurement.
{"property": "capture of carriers at a defect's level", "host": "silicon", "formula": "Si", "space_group": "Fd-3m", "defect": "an interstitial Mn", "symbol": "Mn_i", "level": "(+1/0)", "series": ["Capture at the levels of Mn_i in silicon", "Capture at the (+1/0) level of Mn_i in silicon, alone and with a neighbouring defect", "Capture at the (+1/0) level of interstitials in silicon", "Capture at the (+1/0) level of interstitial Mn, in several hosts"], "method": "Every value is calculated by DFT, and not measured, in our plane-wave PAW DFT code. Each is under its method's name: the screened hybrid HSE06; DD-r²SCAN, which is r²SCAN with a share of 1/ε∞ = 0.089 of unscreened exact exchange; the middle-range hybrid HISS; or plain r²SCAN, whose gap is too narrow. The cell has 216 sites, on r²SCAN's lattice, with a shifted 2×2×2 k-mesh and smooth cutoffs centred on 360 eV (HSE06 and HISS) and 480 eV (DD-r²SCAN and r²SCAN). Each charge's start came from a search of many sites, shapes and spins in r²SCAN and HSE06, on an earlier build. HSE06 relaxed those starts. To find two states that a downhill path joins, one charge's structure is then given the other charge and relaxed. Each method relaxed both states at those spins, and followed each along the line through the minima, with closed shells kept unpolarised. Lower electronic states were searched for at both minima's structures, and not at the other points. The points take a looser SCF tolerance than the default, which moved a test's energy by under 0.2 meV. Where the carrier leaves its orbital on the defect, the difference of the two curves is extended as a straight line. Levels have Kumagai and Oba's correction (Phys. Rev. B 89, 195205), and count from that method's own band edges. Cross-sections follow Alkauskas, Yan and Van de Walle (Phys. Rev. B 90, 075202), on each method's anharmonic curves. All take HSE06's electron–phonon coupling with the bands within 26 meV of the edge, uncorrected for the cell's charge, and a point charge's Sommerfeld factor at HSE06's harmonic mean mass. That analysis is by our own code. There is no spin–orbit coupling, dispersion term, vibrational entropy or narrowing of the gap by vibrations.", "lab_check": {"result": "This kind missed most of the marks that were set before it was compared with measurements. Only its levels passed. The figures are HSE06's, mostly for Si, Ge and GaN, and no gate oxide or silicon nitride was checked.", "levels": "Passed in HSE06 and DD-r²SCAN, and missed in the other two. 55 of 57 were found, and missed by 0.13 eV on average (10% of the gap), and by up to 0.67. DD-r²SCAN's missed by 0.13, HISS's by 0.18 and r²SCAN's by 0.28. Differences within a host missed by 0.14 eV, which is 90% of their mean size, though those over 0.2 eV had the right sign in 93% of pairs. The only three in oxides (Ga₂O₃ and ZnO) were all about 0.4 eV too shallow (34 to 71% of their depth). HSE06's gaps of GaN and AlN are 8% too narrow, and the other hybrids' 5 to 16% too wide. Oxides' gaps may be further off.", "relaxation_energies": "Missed. 20 were too large by 0.17 eV on average (53% of the measured mean), as an offset and not a factor, and the other hybrids' were larger still. In GaN about 0.07 eV of that comes from how the measured ones are defined. Changes within a host were good to 28%, and those over 0.1 eV had the right sign in 96% of pairs. Ten phonon energies were 37% too low, largely as they leave out the ions beyond the cell.", "light": "Missed. All 16 energies were too low, by 0.45 eV on average (17%; DD-r²SCAN's missed by 12% and HISS's by 11%) and by up to 1.3 in ZnO, though changes over 0.2 eV within a host all had the right sign. Ten widths in GaN were within 11% on average, but their order was unreliable.", "cross_sections": "Missed badly. 30 of 44 got a value. The 16 that release under three times their relaxation energy were off by a median factor of 10, and by up to 10⁵. The other 14 were off by a median factor of about 6,000, and by up to 10¹⁰ or more, nearly all too low, as were all 7 at attractive centres.", "barriers": "Missed. The cross-sections' own had a value for only 11, which missed by 0.02 eV on average, or as much as their size. Of the 16 classical barriers on the curves, 8 were under 0.1 eV, and the rest were 0.12 to 2.3 eV. So a high barrier or a small cross-section here doesn't show that the real capture is slow."}, "known_error": "A random sample, of 69 levels of 25 defects, was repeated in HSE06 in a cell about twice as large, at one k-point. In gaps over 2 eV the levels moved by 0.3% of the gap on average, the relaxation energies by 1.5% of their mean and the barriers by 5% of theirs. In narrower gaps those were 1.3%, 7% and 27%, the last mostly in a few cases. Cross-sections typically moved under twofold, but at worst by over 10⁵ (in Ge). By the later, fuller set of those repeats, about one in nine distances between the minima, and one in seven Huang–Rhys factors, moved by 10% or more. Searching 26 crossings in all coordinates changed their barriers by about 20% of their mean, and lowered 5 by over 0.1 eV. In a small cell, VASP's HSE06 repeated 172 sums of the two relaxation energies to 0.3% of their mean in the wider gaps, and to 0.5% in the narrower. In one more it ended in another electronic state, and was 55% higher. A barrier that rests on an extended curve is rough. Searching 61 defects again, with three times the random moves, found a lower state at 7 of their 183 stable charges (4%).", "definitions": "Q is the mass-weighted distance along the straight line from the higher charge's minimum (x = 0) to the lower's (x = 1). A charge's relaxation energy is its energy at the other's structure above its own minimum. Its phonon energy is from the cell's curvature along Q about that minimum, and its Huang–Rhys factor counts the phonons in its relaxation. A barrier on the curves is the least classical energy at which the two states meet, with the carrier at its band's edge. Tunnelling or a crossing off the line can make a real activation energy far lower, and a repulsive centre's field adds to it. Marcus's is (released − λ)²/4λ, for the mean relaxation energy λ, where the two are within twofold. A capture is inverted if it releases more than the final charge's relaxation energy. Light's energies are vertical ones, between the level and that band's edge. They're given where they lie in the gap and both charges keep the carrier on the defect, and don't show that it glows. A width is at half height, for a Gaussian. It takes one vibration along the line for all those in the cell, and so is narrower than they would give wherever soft and stiff ones both take part. A cross-section is for direct capture by many phonons alone, into one final structure, and is the coefficient over √(3kT/m), with the density-of-states mass. It leaves out capture through excited or hydrogen-like states, other vibrations, Auger capture and light, so a real one can be far larger. The carrier is taken to be in its band, though many oxides trap holes by themselves. A host's atom between the sites, with an empty site beside it, has sometimes just swung aside by about 1 Å, with its bonds whole. A small v is a vacancy.", "notes_with_values_in_HSE06_unless_they_name_another_method": ["Some of these results are doubtful; see the notes after them."], "band_gap_eV": {"HSE06": 1.14, "DD-r²SCAN": 1.15, "HISS": 1.42, "r²SCAN": 0.77}, "level_above_valence_band_eV": {"HSE06": 0.97, "DD-r²SCAN": 0.82, "HISS": 1.35, "r²SCAN": 0.47}, "distance_between_the_minima_u½Å": {"HSE06": 1.04, "DD-r²SCAN": 1.13, "HISS": 0.99, "r²SCAN": 1.14}, "longest_move_of_an_atom_Å": {"HSE06": 0.07, "DD-r²SCAN": 0.08, "HISS": 0.07, "r²SCAN": 0.08}, "states": [{"charge": 1, "net_spin_μB": 4, "structure_in_HSE06": "One Mn lies between the sites, with 10 Si at 2.40 to 2.78 Å.", "relaxation_energy_eV": {"HSE06": 0.07, "DD-r²SCAN": 0.08, "HISS": 0.07, "r²SCAN": 0.07}, "phonon_energy_meV": {"HSE06": 24, "DD-r²SCAN": 23, "HISS": 25, "r²SCAN": 22}, "Huang_Rhys_factor": {"HSE06": 3.0, "DD-r²SCAN": 3.5, "HISS": 2.9, "r²SCAN": 3.4}}, {"charge": 0, "net_spin_μB": 3, "structure_in_HSE06": "One Mn lies between the sites, with 10 Si at 2.42 to 2.78 Å.", "relaxation_is_a_rough_one_from_an_extended_curve_in": "HISS", "relaxation_energy_eV": {"HSE06": 0.07, "DD-r²SCAN": 0.08, "HISS": 0.06, "r²SCAN": 0.07}, "phonon_energy_meV": {"HSE06": 23, "DD-r²SCAN": 23, "HISS": 24, "r²SCAN": 22}, "Huang_Rhys_factor": {"HSE06": 2.8, "DD-r²SCAN": 3.3, "HISS": 2.5, "r²SCAN": 3.2}}], "electron_capture": {"reaction": "Mn_i(+1) + e⁻ → Mn_i(0)", "centre": "attractive", "energy_released_eV": {"HSE06": 0.17, "DD-r²SCAN": 0.33, "HISS": 0.07, "r²SCAN": 0.31}, "barrier_rests_on_an_extended_curve_in": "HSE06, DD-r²SCAN, HISS and r²SCAN", "barrier_on_the_curves_eV": {"HSE06": 0.05, "DD-r²SCAN": 0.23, "HISS": 0.0, "r²SCAN": 0.21}, "Marcus's_barrier_eV": {"HSE06": 0.04, "DD-r²SCAN": 0.2, "HISS": 0.0, "r²SCAN": 0.19}, "emitted_light_eV": {"HSE06": 0.1, "DD-r²SCAN": 0.25, "r²SCAN": 0.23}, "its_width_at_0_K_eV": {"DD-r²SCAN": 0.1, "r²SCAN": 0.09}, "absorbed_light_that_frees_the_carrier_eV": {"HSE06": 0.24, "DD-r²SCAN": 0.41, "HISS": 0.14, "r²SCAN": 0.38}, "doubts_on_the_cross_section": "The coupling was taken at a minimum beyond the stretch over which the curves follow one orbital, so it may be another orbital's. A value over 1.3e-13 cm² passes what s-wave scattering allows at 300 K, so it only shows that the capture is very fast.", "direct_multiphonon_cross_section_at_300_K_cm²": {"HSE06": 1.8e-13, "DD-r²SCAN": 2.5e-15, "HISS": 3.1e-13, "r²SCAN": 3.9e-15}, "its_range_among_the_hybrids_in_decades": 2.1, "in_HSE06": {"coupling_eV_per_u½Å": 0.051, "coupling_taken_at": "Mn_i(0)", "Sommerfeld_factor_at_300_K": 7.4, "coefficient_at_300_K_cm³_per_s": 3.6e-06, "cross_section_cm²": {"150 K": 1.9e-13, "450 K": 1.6e-13}, "its_activation_energy_near_300_K_eV": 0.0}}, "hole_capture": {"reaction": "Mn_i(0) + h⁺ → Mn_i(+1)", "centre": "neutral", "energy_released_eV": {"HSE06": 0.97, "DD-r²SCAN": 0.82, "HISS": 1.35, "r²SCAN": 0.47}, "barrier_rests_on_an_extended_curve_in": "HSE06, DD-r²SCAN, HISS and r²SCAN", "barrier_on_the_curves_eV": {"HSE06": "over 2.5", "DD-r²SCAN": 2.01, "HISS": "over 2.5", "r²SCAN": 0.6}, "Marcus's_barrier_eV": {"HSE06": "over 2.5", "DD-r²SCAN": 1.72, "HISS": "over 2.5", "r²SCAN": 0.53}, "emitted_light_eV": {"HSE06": 0.9, "DD-r²SCAN": 0.74, "HISS": 1.28, "r²SCAN": 0.39}, "its_width_at_0_K_eV": {"DD-r²SCAN": 0.1, "HISS": 0.09, "r²SCAN": 0.1}, "absorbed_light_that_frees_the_carrier_eV": {"HSE06": 1.04, "DD-r²SCAN": 0.9, "r²SCAN": 0.54}, "doubts_on_the_cross_section": "In HSE06 the capture releases over three times its relaxation energy, where one vibration gives far too little, and other routes usually take over. The coupling was taken at a minimum beyond the stretch over which the curves follow one orbital, so it may be another orbital's. The coupling is that of one of several orbitals of nearly the same energy, so the carrier's own may differ.", "direct_multiphonon_cross_section_at_300_K_cm²": {"HSE06": "under 1e-24", "DD-r²SCAN": "under 1e-24", "HISS": "under 1e-24", "r²SCAN": 6.9e-21}, "in_HSE06": {"coupling_eV_per_u½Å": 0.0099, "coupling_taken_at": "Mn_i(0)", "Sommerfeld_factor_at_300_K": 1.0}}, "agreement_between_methods": {"the_level_lies": {"in the gap's upper half": "HSE06, DD-r²SCAN, HISS and r²SCAN"}, "the_lower_barrier_on_the_curves_is": {"the electron's": "HSE06, DD-r²SCAN, HISS and r²SCAN"}, "the_electron's_capture_is": {"inverted": "HSE06, DD-r²SCAN, HISS and r²SCAN"}, "the_hole's_capture_is": {"inverted": "HSE06, DD-r²SCAN, HISS and r²SCAN"}, "range_of_λ_among_the_hybrids_as_percent_of_its_mean": 20}, "atoms_in_HSE06": {"orbital_that_takes_the_carrier": "By Löwdin's projections at x = 0.5 and one k-point, which can make like atoms differ, it has 38% on Mn1 (mostly d) and 9% on Si5 (mostly p), and 7% on the half of the atoms that is furthest from the defect.", "bonds_and_near_distances_that_change_most_Å_from_+1_to_0": ["Si9–Mn1 2.780 → 2.702", "Si5–Mn1 2.725 → 2.783", "Si3–Mn1 2.473 → 2.417", "Si2–Mn1 2.472 → 2.419", "Si6–Si4 2.414 → 2.377", "Si7–Si4 2.414 → 2.378"], "columns": "atom | place at x = 0, in Å from the defect's middle | move to x = 1, in Å | moments at x = 0 and 1, in μB", "nearest_atoms": ["Mn1 | 0.00 0.00 0.00 | 0.01 -0.01 0.01 | 3.51 3.23", "Si1 | 1.39 1.39 -1.39 | -0.02 0.02 -0.02 | 0.06 0.03", "Si2 | -1.41 -1.42 -1.45 | 0.01 0.05 0.05 | 0.06 0.03", "Si3 | -1.42 1.45 1.42 | 0.01 -0.05 -0.05 | 0.06 0.03", "Si4 | 1.45 -1.42 1.42 | -0.01 -0.03 0.03 | 0.06 0.02", "Si5 | -2.73 -0.01 0.01 | -0.05 0.00 -0.01 | 0.03 -0.03", "Si6 | -0.01 -0.01 2.73 | 0.02 -0.01 -0.01 | 0.03 0.00", "Si7 | -0.01 -2.73 0.01 | 0.02 0.01 0.01 | 0.03 0.00", "Si8 | -0.01 2.78 0.01 | 0.01 -0.01 -0.01 | 0.01 -0.03", "Si9 | 2.78 -0.01 0.01 | -0.07 -0.01 0.01 | 0.01 0.00", "Si10 | -0.01 -0.01 -2.78 | 0.01 0.01 0.01 | 0.01 -0.03"]}, "curves_in_HSE06": {"columns": "x | Q in u½Å | the cell's energy in eV above its own minimum, of Mn_i(+1) | of Mn_i(0). Brackets mark a point that the curve leaves out, as one charge's electrons are changing their state there or before it, and a dash one that wasn't obtained.", "points": ["-5.99 | -6.22 | 2.584 | –", "-4.35 | -4.51 | 1.388 | –", "-2.84 | -2.95 | 0.600 | –", "-1.41 | -1.46 | 0.146 | (0.230)", "0.00 | 0.00 | 0.000 | 0.065", "0.25 | 0.26 | 0.004 | 0.038", "0.50 | 0.52 | 0.018 | 0.017", "0.75 | 0.78 | 0.040 | 0.004", "1.00 | 1.04 | (0.070) | 0.000", "2.43 | 2.52 | (0.311) | 0.159", "3.74 | 3.88 | – | 0.622", "5.03 | 5.22 | – | 1.415", "6.35 | 6.59 | – | 2.616"]}, "host_crystal": {"primitive_cell_Å": ["0.0000 2.7221 -2.7221", "-2.7221 -2.7221 0.0000", "0.0000 2.7221 2.7221"], "supercell_matrix": [[-3, -6, -3], [-3, 0, 3], [-3, 0, -3]], "nearest_image_Å": 16.3, "means_over_directions_in_HSE06": {"optical_permittivity": 11.22, "static_permittivity": 11.2}, "masses_of_one_band_and_valley_in_HSE06": {"electron": {"density_of_states": 0.32, "harmonic_mean": 0.26}, "hole": {"density_of_states": 0.57, "harmonic_mean": 0.22}}}, "notes_on_the_results": {"notes_with_values_in_HSE06_unless_they_name_another_method": ["In HSE06 the carrier changes its orbital on the defect between the minima. The curves keep to one orbital, so barriers beyond that change are less sure."]}, "run_times": ["HSE06 relaxation and search for lower electronic states in our DFT code, 3 runs (217 atoms): 69 to 114 s each on one H200.", "HSE06 in our DFT code: both charges' relaxations, the points of both curves, and the searches for lower electronic states (217 atoms): 688 s on one H100.", "HSE06 relaxation of the perfect supercell, and band edges in the primitive cell, in our DFT code (216 atoms): 15 s on one H200.", "HSE06 electron–phonon couplings with the band edges in our DFT code (217 atoms): 489 s on one H200.", "DD-r²SCAN in our DFT code: both charges' relaxations, the points of both curves, and the searches for lower electronic states (217 atoms): 1,099 s on one H200.", "DD-r²SCAN relaxation of the perfect supercell, and band edges in the primitive cell, in our DFT code (216 atoms): 21 s on one H100.", "HISS in our DFT code: both charges' relaxations, the points of both curves, and the searches for lower electronic states (217 atoms): 893 s on one H200.", "HISS relaxation of the perfect supercell, and band edges in the primitive cell, in our DFT code (216 atoms): 27 s on one H200.", "r²SCAN in our DFT code: both charges' relaxations, the points of both curves, and the searches for lower electronic states (217 atoms): 3,382 s on 32 vCPUs (AMD EPYC).", "r²SCAN relaxation of the perfect supercell, and band edges in the primitive cell, in our DFT code (216 atoms): 62 s on 32 vCPUs (AMD EPYC)."]}